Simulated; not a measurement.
{"formula": "SrPd3AgIn", "space_group": "P-6m2", "property": "plasma frequency and Fermi velocity", "method": {"name": "r²SCAN", "program": "The DFT code and BoltzTraP2 26.3.1", "known_error": "In our tests on 28 metals, its plasma frequencies missed the measured ones by 13% in the median and were mostly too high, most of all in the magnets Fe and FeSn, at 1.7 and 2.6 times the measured."}, "notes": ["BoltzTraP2 interpolated the bands from 330 irreducible k-points. The sums over the Fermi surface are at 300 K, without spin–orbit coupling. The plasma frequency is Drude's, unscreened. All electrons are taken to have one mean free path λ, which isn't calculated. Correlations that make electrons heavier are left out."], "values": {"plasma_frequency_eV": 4.84, "rms_fermi_velocity_1e5_m_per_s": 7.5, "resistivity_times_mean_free_path_1e-16_ohm_m2": 16.9, "lowest_plasma_frequency_eV": 3.56, "highest_plasma_frequency_eV": 6.7, "resistivity_times_mean_free_path_along_best_axis_1e-16_ohm_m2": 10.0, "resistivity_times_mean_free_path_along_worst_axis_1e-16_ohm_m2": 25.7}, "structure": {"cell": {"a": 5.747, "c": 4.291}, "sites": [["Sr", "1a", 0, 0, 0], ["Pd", "3k", 0.4995, 0.5005, 0.5], ["Ag", "1c", "1/3", "2/3", 0], ["In", "1e", "2/3", "1/3", 0]], "relaxed_in": "r²SCAN", "starting_structure": "a calculated one from the Open Quantum Materials Database"}, "ground_state": {"method": "r²SCAN", "program": "dft", "energy_above_hull_meV_per_atom": 32, "magnetic_order": "none"}, "notes_on_the_results": {"notes": ["The plasma frequency is 3.56 eV in the ab plane and 6.70 along c, with a root mean square of 4.84. On their own k-mesh, these sums have 0.33 states per eV and atom at the Fermi level.", "The resistivity times λ is 25.7 × 10⁻¹⁶ Ω m² in the ab plane and 10.0 along c, with a harmonic mean of 16.9."]}, "run_times": {"this_property": ["r²SCAN single point with band energies, 2 runs (6 atoms, 441 k-points): 14 s (bands at 60 k-points) and 17 s (bands at 152 k-points) on 4 vCPUs (AMD EPYC).", "r²SCAN single point with band energies, 3 runs (6 atoms, 441 k-points): from 10 s (bands at 330 k-points) to 15 s (bands at 320 k-points) on 16 vCPUs (AMD EPYC), summing to 40 s.", "BoltzTraP2, band interpolation and Boltzmann transport, 3 runs (6 atoms, 4 bands): from 7 s (60 irreducible k-points) to 8 s (330 irreducible k-points) on 4 vCPUs (Intel Xeon), summing to 23 s.", "Together these used 14 vCPU-minutes."]}}